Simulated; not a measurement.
{"material": "amorphous SiO₂/largely crystalline HfO₂ with an oxide layer of 50% Al and 50% Lu", "family": "dipole layers between amorphous silica and largely crystalline hafnia", "design": {"dopant": "Al", "codopant": "Lu", "share": 50}, "added_cations_1e14_per_cm2": {"Al": 3.63, "Lu": 3.63}, "method": "Learned potentials made this structure. NEP89 quenched the two films, and PET-MAD relaxed them, and then, with every mass set to 25 u, melted the middle of the stack at 5000 K, held it at 3200 K for 4.5 ps, cooled it to 1400 K in 9 ps and then to 100 K, and relaxed it. r²SCAN at 500 eV (PAW, Γ point, dipole correction) then relaxed it for up to 12 steps, towards 0.12 eV/Å. Atoms tagged 0 stayed where the potentials put them, and those tagged 2 moved as one body. The undoped stacks' and crystalline oxides' values were calculated beforehand in the DFT code, with the same PAW files. A threshold shift is the vacuum step of a blank, which is the same stack with a layer of HfO₂, less this stack's.", "check_against_measurements": "This method missed its check: for six elements, differences between mean shifts were 0.32 V off, where 0.25 was allowed and predicting no change gives 0.44. That supports a large change's direction, and not its size. The other quantities are unchecked. Measured with Al alone, in other stacks: +40 mV for each 10¹⁴/cm² (Suarez-Segovia et al., IEEE Electron Device Letters), and +0.12 V for 0.56 nm of its oxide (Zheng et al., IEEE Transactions on Electron Devices, 2022). No measured shift was compared for Lu.", "limits": "There is no silicon channel, gate metal or fixed charge, and the layer was put at the interface by hand. The potentials have no explicit long-range electrostatics. PET-MAD's energies favour large dipoles more than r²SCAN's do, so it probably exaggerates differences between layers. The slab's free faces can set its gap. The melt's height is fixed by an assumed volume for each oxide, which the added thickness mostly repeats.", "note": "This is one small glass. Its step scatters from glass to glass by 0.6 to 1.2 V, depending on the layer, so only the mean of many is a prediction. A state's shares are as the DFT code divides it among the atoms, and another division would give other shares.", "zero_of_the_shifts": "The blank only adds HfO₂ to HfO₂, which should shift nothing, yet its vacuum step lies 0.26 ± 0.05 V from that of the stack with no layer, for an unknown cause. So the zero of these shifts is unsure by about that much, and those from the blank were mostly more negative than the measured ones. This layer's mean shift is negative from the blank and positive from the stack with no layer, so the calculation doesn't show which way it moves a threshold.", "threshold_shift_of_all_cells_V": {"mean": -0.135, "standard_error": 0.084, "cells": 128, "mean_from_the_stack_with_no_layer": 0.13}, "r2SCAN": {"vacuum_step_hafnia_less_silica_eV": -1.232, "slab_gap_eV": 4.406, "highest_filled_state_shares": {"O": 0.89, "Si": 0.02, "Hf": 0.01, "Al": 0.01, "Lu": 0.08}, "lowest_empty_state_shares": {"O": 0.39, "Si": 0.0, "Hf": 0.61, "Al": 0.0, "Lu": 0.0}, "threshold_shift_V": -0.352, "largest_force_left_eV_per_angstrom": 0.099, "dopants": {"Al": {"effective_coordination_number": 4.19, "oxygen_bond_angstrom": 1.815, "share_of_its_oxygens_on_Si": 0.41, "share_of_its_oxygens_on_Hf": 0.65}, "Lu": {"effective_coordination_number": 5.38, "oxygen_bond_angstrom": 2.211, "share_of_its_oxygens_on_Si": 0.39, "share_of_its_oxygens_on_Hf": 0.61}}, "Si_O_Si_bridges": 43, "oxygens_on_one_Si": 10, "O_O_bonds": 0}, "structure_from_the_learned_potentials": {"cell_angstrom": [10.5, 10.5, 29.0], "elements": "O O Si O O O O Si O O O Si O O O Si O Si Si O O O O O O O Si O Si Si O O O Si O O Si O Si O Si O O O O Si O O Si O Si O O O O Si O O Si O O Si Si O O Si Si O Si Si O O O Hf O Hf O Hf Hf Hf Hf Hf O O O O O Hf O O O O O O O Hf O Hf O Hf O Hf O O Hf O Hf O Hf O O O Hf O O O O Hf O O O O O Hf O Hf Hf O O O Hf O Hf O O O O Hf O Hf O O O O Al O Lu Al O O O O Lu Lu O O Al O O O O Lu Al O", "tags": "01110110011110011111010011011001010100000110011000001100011110110000110111122212122222121112121122212221112212111122212212121121121111112222212111111111111111111111", "positions_angstrom": [[8.967, 6.445, 8.408], [0.074, 2.966, 12.256], [0.33, 6.422, 14.099], [4.95, 6.93, 9.797], [9.405, 0.626, 8.294], [7.338, 7.929, 13.735], [9.358, 4.773, 10.566], [9.169, 3.607, 6.539], [5.308, 5.463, 5.58], [6.437, 2.623, 13.703], [6.368, 5.292, 13.949], [6.102, 6.877, 13.676], [5.673, 9.279, 10.63], [7.286, 8.563, 8.171], [1.901, 3.538, 7.82], [0.776, 1.999, 11.156], [9.045, 10.139, 13.627], [2.017, 4.29, 9.215], [8.991, 0.172, 9.757], [2.713, 9.663, 9.967], [4.008, 9.13, 7.66], [3.586, 4.748, 9.438], [6.119, 5.39, 8.012], [0.86, 5.498, 9.081], [5.425, 1.172, 11.733], [7.766, 9.408, 15.839], [3.455, 10.267, 8.656], [8.432, 4.159, 12.961], [2.267, 9.886, 11.534], [6.698, 5.622, 6.461], [3.082, 10.198, 5.498], [10.038, 1.043, 10.647], [2.336, 0.606, 7.832], [7.732, 9.433, 14.183], [7.866, 4.524, 6.113], [1.934, 1.025, 11.733], [9.377, 0.523, 6.667], [7.292, 7.122, 6.105], [1.704, 3.716, 6.218], [3.676, 7.601, 5.365], [1.979, 0.696, 6.237], [0.873, 9.157, 11.904], [5.009, 7.125, 14.867], [3.804, 6.419, 7.544], [4.608, 0.813, 9.178], [7.293, 3.946, 14.06], [7.401, 0.578, 10.03], [8.884, 2.026, 6.214], [8.414, 7.812, 9.082], [9.402, 3.874, 8.124], [4.685, 5.792, 8.736], [0.396, 0.261, 6.089], [1.527, 3.125, 10.232], [10.082, 7.806, 14.086], [2.661, 4.949, 5.655], [9.754, 5.168, 9.028], [0.123, 4.007, 5.856], [0.153, 5.552, 12.743], [5.577, 1.281, 13.344], [7.842, 4.0, 15.603], [7.497, 7.326, 10.382], [7.172, 8.71, 6.537], [9.77, 4.368, 12.095], [1.938, 6.616, 14.412], [8.358, 9.813, 6.168], [4.127, 9.036, 6.044], [3.829, 6.07, 5.962], [2.122, 2.226, 5.661], [5.96, 7.7, 10.76], [5.785, 0.365, 10.344], [5.762, 9.239, 5.871], [9.29, 9.038, 9.716], [0.607, 1.71, 19.414], [7.4, 2.885, 17.594], [0.198, 0.968, 16.267], [3.938, 9.507, 22.101], [0.437, 5.626, 23.581], [2.186, 1.67, 23.204], [3.851, 8.494, 18.156], [7.434, 4.263, 22.111], [5.734, 5.833, 19.504], [2.187, 6.923, 23.209], [9.177, 5.673, 21.629], [7.439, 8.071, 23.635], [9.174, 0.422, 21.617], [0.436, 8.069, 23.631], [2.058, 7.05, 17.696], [0.436, 4.26, 22.106], [3.995, 9.727, 19.854], [2.539, 1.726, 17.581], [7.306, 1.853, 19.403], [5.689, 8.393, 21.82], [7.473, 4.634, 20.043], [2.185, 5.672, 21.625], [0.418, 7.035, 19.755], [0.401, 8.393, 18.349], [7.434, 2.818, 23.633], [7.436, 9.509, 22.101], [9.183, 3.147, 21.817], [9.195, 5.664, 19.502], [9.185, 8.393, 21.817], [0.435, 9.508, 22.102], [7.431, 0.376, 23.575], [0.364, 4.566, 20.006], [7.446, 8.067, 17.618], [2.06, 9.587, 18.147], [9.182, 1.672, 23.203], [5.684, 3.146, 21.819], [2.296, 0.64, 19.466], [5.688, 5.675, 21.627], [3.871, 9.43, 16.179], [9.186, 1.846, 17.9], [0.581, 2.653, 17.538], [5.866, 9.613, 17.974], [3.938, 0.373, 23.574], [2.188, 3.143, 21.814], [0.436, 2.816, 23.626], [9.134, 0.573, 19.562], [5.683, 0.423, 21.615], [3.937, 8.068, 23.631], [7.413, 7.063, 19.348], [2.186, 8.393, 21.817], [7.532, 1.382, 16.212], [5.688, 6.922, 23.213], [2.057, 4.274, 18.084], [4.012, 3.298, 18.157], [5.684, 1.669, 23.204], [5.929, 4.42, 17.994], [3.982, 4.489, 19.856], [0.428, 0.375, 23.574], [5.748, 0.569, 19.496], [4.002, 1.805, 19.665], [2.118, 5.799, 19.502], [7.475, 9.888, 20.023], [9.115, 4.402, 17.785], [0.276, 9.714, 19.966], [7.433, 5.626, 23.591], [9.185, 6.923, 23.213], [3.933, 2.815, 23.633], [3.936, 4.26, 22.108], [2.183, 0.42, 21.621], [7.298, 6.445, 16.311], [3.936, 5.625, 23.583], [3.865, 6.995, 19.617], [9.017, 0.453, 16.548], [5.509, 7.12, 12.21], [5.64, 0.254, 16.082], [8.824, 5.49, 16.369], [9.161, 9.69, 17.911], [5.43, 1.873, 17.547], [4.14, 4.77, 16.33], [3.436, 9.394, 12.525], [2.099, 5.197, 16.075], [2.208, 1.088, 15.407], [1.443, 3.194, 15.737], [6.413, 10.423, 13.897], [0.123, 9.336, 13.462], [9.372, 7.041, 17.636], [4.34, 1.243, 14.418], [10.298, 5.566, 15.404], [5.39, 7.102, 17.646], [3.14, 8.464, 14.346], [5.495, 5.939, 16.265], [1.466, 9.828, 14.517]]}, "structure_after_r2SCAN": {"cell_angstrom": [10.5, 10.5, 29.0], "elements": "O O Si O O O O Si O O O Si O O O Si O Si Si O O O O O O O Si O Si Si O O O Si O O Si O Si O Si O O O O Si O O Si O Si O O O O Si O O Si O O Si Si O O Si Si O Si Si O O O Hf O Hf O Hf Hf Hf Hf Hf O O O O O Hf O O O O O O O Hf O Hf O Hf O Hf O O Hf O Hf O Hf O O O Hf O O O O Hf O O O O O Hf O Hf Hf O O O Hf O Hf O O O O Hf O Hf O O O O Al O Lu Al O O O O Lu Lu O O Al O O O O Lu Al O", "tags": "01110110011110011111010011011001010100000110011000001100011110110000110111122212122222121112121122212221112212111122212212121121121111112222212111111111111111111111", "positions_angstrom": [[8.967, 6.445, 8.408], [0.04, 2.986, 12.248], [0.381, 6.496, 13.971], [4.943, 6.967, 9.756], [9.405, 0.626, 8.294], [7.339, 8.052, 13.589], [9.342, 4.776, 10.545], [9.169, 3.607, 6.539], [5.308, 5.463, 5.58], [6.48, 2.755, 13.604], [6.377, 5.403, 13.942], [6.117, 6.982, 13.613], [5.678, 9.312, 10.632], [7.286, 8.563, 8.171], [1.901, 3.538, 7.82], [0.754, 2.025, 11.15], [9.101, 10.219, 13.52], [2.016, 4.298, 9.212], [8.993, 0.172, 9.751], [2.714, 9.675, 9.957], [4.008, 9.13, 7.66], [3.589, 4.748, 9.437], [6.119, 5.39, 8.012], [0.86, 5.498, 9.081], [5.451, 1.282, 11.648], [7.784, 9.521, 15.711], [3.455, 10.267, 8.656], [8.455, 4.325, 12.922], [2.293, 9.943, 11.513], [6.698, 5.622, 6.461], [3.082, 10.198, 5.498], [10.032, 1.051, 10.644], [2.336, 0.606, 7.832], [7.766, 9.541, 14.063], [7.866, 4.524, 6.113], [1.922, 1.067, 11.732], [9.377, 0.523, 6.667], [7.292, 7.122, 6.105], [1.704, 3.716, 6.218], [3.676, 7.601, 5.365], [1.979, 0.696, 6.237], [0.933, 9.164, 11.872], [5.055, 7.255, 14.819], [3.804, 6.419, 7.544], [4.608, 0.813, 9.178], [7.324, 4.068, 14.003], [7.409, 0.584, 10.003], [8.884, 2.026, 6.214], [8.414, 7.812, 9.082], [9.402, 3.874, 8.124], [4.685, 5.792, 8.736], [0.396, 0.261, 6.089], [1.508, 3.145, 10.23], [10.072, 7.846, 13.958], [2.661, 4.949, 5.655], [9.754, 5.168, 9.028], [0.123, 4.007, 5.856], [0.239, 5.595, 12.633], [5.626, 1.409, 13.245], [7.902, 4.122, 15.53], [7.483, 7.336, 10.372], [7.172, 8.71, 6.537], [9.799, 4.417, 12.06], [1.983, 6.732, 14.272], [8.358, 9.813, 6.168], [4.127, 9.036, 6.044], [3.829, 6.07, 5.962], [2.122, 2.226, 5.661], [5.949, 7.73, 10.728], [5.795, 0.391, 10.313], [5.762, 9.239, 5.871], [9.289, 9.038, 9.718], [0.694, 1.862, 19.251], [7.488, 3.038, 17.463], [0.257, 1.14, 16.109], [4.021, 9.686, 21.944], [0.52, 5.804, 23.424], [2.268, 1.849, 23.047], [3.932, 8.641, 18.022], [7.516, 4.442, 21.954], [5.819, 5.992, 19.36], [2.269, 7.101, 23.052], [9.259, 5.852, 21.472], [7.521, 8.249, 23.479], [9.257, 0.601, 21.461], [0.519, 8.247, 23.475], [2.14, 7.18, 17.538], [0.519, 4.438, 21.949], [4.077, 9.896, 19.704], [2.625, 1.854, 17.444], [7.392, 2.004, 19.272], [5.772, 8.571, 21.663], [7.555, 4.794, 19.888], [2.268, 5.851, 21.469], [0.509, 7.2, 19.613], [0.476, 8.544, 18.206], [7.516, 2.996, 23.476], [7.518, 9.688, 21.944], [9.265, 3.325, 21.66], [9.274, 5.83, 19.356], [9.268, 8.571, 21.66], [0.518, 9.686, 21.946], [7.513, 0.554, 23.418], [0.443, 4.726, 19.85], [7.51, 8.22, 17.485], [2.139, 9.722, 18.017], [9.264, 1.851, 23.046], [5.767, 3.325, 21.663], [2.383, 0.794, 19.313], [5.77, 5.853, 21.47], [3.937, 9.575, 16.06], [9.268, 2.006, 17.761], [0.66, 2.803, 17.397], [5.936, 9.751, 17.843], [4.02, 0.552, 23.417], [2.27, 3.322, 21.657], [0.519, 2.995, 23.47], [9.21, 0.734, 19.41], [5.766, 0.602, 21.459], [4.019, 8.246, 23.474], [7.497, 7.223, 19.217], [2.269, 8.572, 21.66], [7.608, 1.514, 16.09], [5.77, 7.1, 23.057], [2.128, 4.401, 17.944], [4.092, 3.443, 18.015], [5.767, 1.847, 23.047], [6.013, 4.584, 17.843], [4.067, 4.653, 19.696], [0.511, 0.554, 23.417], [5.829, 0.731, 19.353], [4.079, 1.972, 19.535], [2.196, 5.954, 19.342], [7.557, 10.044, 19.866], [9.194, 4.554, 17.665], [0.348, 9.873, 19.811], [7.516, 5.805, 23.434], [9.268, 7.102, 23.056], [4.016, 2.994, 23.476], [4.019, 4.438, 21.951], [2.266, 0.599, 21.464], [7.382, 6.582, 16.193], [4.019, 5.804, 23.426], [3.932, 7.158, 19.482], [9.096, 0.618, 16.411], [5.472, 7.142, 12.164], [5.71, 0.391, 15.965], [8.911, 5.647, 16.266], [9.238, 9.851, 17.751], [5.512, 2.022, 17.418], [4.22, 4.893, 16.21], [3.503, 9.532, 12.487], [2.186, 5.314, 15.932], [2.269, 1.191, 15.282], [1.579, 3.312, 15.593], [6.477, 10.564, 13.781], [0.159, 9.382, 13.405], [9.446, 7.187, 17.496], [4.401, 1.374, 14.321], [10.377, 5.649, 15.289], [5.475, 7.237, 17.526], [3.203, 8.558, 14.273], [5.595, 6.037, 16.174], [1.49, 9.876, 14.465]]}, "run_times": ["melt and quench of 2 cells with the learned potential PET-MAD, 64 runs (164 atoms): 1,995 to 9,779 s each on 4 vCPUs (AMD EPYC, Intel Xeon).", "r²SCAN relaxation, 128 runs (164 atoms): 112 to 1,323 s each on 16 vCPUs (AMD EPYC, Intel Xeon).", "HSE06 single point, 4 runs (164 atoms): 465 to 847 s each on 16 vCPUs (AMD EPYC, Intel Xeon)."]}